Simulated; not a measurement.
{"formula": "LaSi3N5", "space_group": "P2_12_12_1", "property": "surface energy and band edges", "of": {"face": "(1 2 1)", "terminations": ["Si (out of SiN), with N at 0.30 Å, N at 0.53 Å and N at 0.78 Å beneath it as cut", "N, with N at 0.44 Å, N (out of SiN) at 0.67 Å and Si2N2 at 0.79 Å beneath it as cut"]}, "method": {"name": "r²SCAN on a slab", "program": "dft"}, "notes": ["The cut isn't flat, but goes round some atoms.", "The cut breaks 10.3 La–N (2.43 to 3.12 Å) and 7.6 Si–N (1.69 to 1.80 Å) bonds per nm², for the two new faces together.", "The slab's two sides differ, so its energy and stress are their means, and any pair of numbers is in the order of the terminations.", "The slab is bare and stoichiometric. A learned potential (PET-OMat) chose its cut.", "The remaining notes are on the crystal's structure and ground state.", "The gap in r²SCAN is typically 20 to 30% too narrow, by our tests."], "caution": "Some of these results are doubtful; see the notes after them.", "values": {"mean_surface_energy_J_per_m2": null, "ionisation_energy_eV": null, "electron_affinity_eV": null}, "structure": {"cell": {"a": 4.813, "b": 7.849, "c": 11.308}, "sites": [["La", "4a", 0.0033, 0.0592, 0.1686], ["Si", "4a", 0.0092, 0.1624, 0.8404], ["Si", "4a", 0.0194, 0.2935, 0.5834], ["Si", "4a", 0.0184, 0.4676, 0.0414], ["N", "4a", 0.0387, 0.3421, 0.9218], ["N", "4a", 0.158, 0.2071, 0.7068], ["N", "4a", 0.1673, 0.3896, 0.1667], ["N", "4a", 0.1793, 0.9826, 0.9081], ["N", "4a", 0.1963, 0.6517, 0.9924]], "relaxed_in": "r²SCAN", "starting_structure": "a calculated one from the Materials Project", "slab": {"atoms": 216, "thickness_A": 17.6, "surface_cell": {"a": 12.29, "b": 12.42, "gamma": 107.7}}}, "ground_state": {"method": "r²SCAN", "program": "dft", "energy_above_hull_meV_per_atom": 0, "magnetic_order": "none"}, "notes_on_the_results": {"notes": ["As cut, the slab has an electric field inside, from a polar cut or from charge that passes between its sides, and it wasn't relaxed. Another termination of this face needn't have one. Such a field tilts a slab's levels, and makes its energy depend on its thickness. So its figures are unreliable, and none is given as a value."], "on_the_method": {"known_error": "None applies, since it gives no value."}}, "run_times": {"this_property": ["The learned potential PET-OMat, first guess at the structure, which DFT may not use (36 atoms): 13 s on 4 vCPUs (AMD EPYC).", "The learned potential PET-OMat, screening and relaxations of candidate slabs, 5 runs: from 1.9 min (at most 128 atoms, 1 face) to 15 min (at most 200 atoms, 5 faces) on 16 vCPUs, summing to 34 min.", "r²SCAN single point, 2 runs (cell with vacuum): 5 s (180 atoms, 6 k-points) and 7 s (216 atoms, 4 k-points) on one H100 GPU.", "r²SCAN single point, 8 runs: from 18 s (36 atoms, 30 k-points) to 2.3 min (108 atoms, 6 k-points, cell with vacuum) on 4 vCPUs, summing to 6.7 min.", "r²SCAN single point, 9 runs: from 23 s (72 atoms, 6 k-points, cell with vacuum) to 12 min (216 atoms, 25 k-points, cell with vacuum) on 16 vCPUs, summing to 19 min.", "r²SCAN relaxation in a fixed cell (36 atoms, 12 k-points, cell with vacuum, 7 steps): 3.3 min on 4 vCPUs (AMD EPYC 7R43).", "r²SCAN relaxation in a fixed cell, 7 runs (cell with vacuum): from 34 s (108 atoms, 8 k-points, 6 steps) to 2.2 min (180 atoms, 6 k-points, 8 steps) on 16 vCPUs, summing to 8.2 min.", "r²SCAN single point with band energies, 4 runs (cell with vacuum): from 37 s (72 atoms, 15 k-points, bands at 22 k-points) to 5.9 min (180 atoms, 6 k-points, bands at 14 k-points) on 16 vCPUs, summing to 12 min.", "r²SCAN single point with band energies, 2 runs (36 atoms, bands at 1 k-point): 15 s (30 k-points) and 22 s (18 k-points) on 4 vCPUs (Intel Xeon 6975P-C).", "HSE06 single point with band energies (36 atoms, 18 k-points, bands at 4 k-points): 55 s on 16 vCPUs (Intel Xeon).", "HSE06 single point, 4 runs (cell with vacuum): from 70 s (36 atoms, 6 k-points) to 6.0 min (108 atoms, 4 k-points) on 16 vCPUs (Intel Xeon), summing to 14 min.", "Together these used 24 vCPU-hours and 12 s of an H100.", "These runs were for 5 cuts of its faces together."]}}